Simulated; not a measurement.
{"formula": "Sc6IrGe2", "space_group": "P-62m", "property": "Bader charges", "method": {"name": "r²SCAN, with Bader's analysis of the density", "program": "our DFT code", "known_error": "In our tests on over 100 crystals, our DFT code's and VASP's mean charges of an element differed by 0.01 e in the median, and by about 0.3 e at most, in perchlorates, where our DFT code's match a calculation with all the electrons."}, "notes": ["A Bader charge is not an oxidation state: in a salt it's usually smaller, and in an alloy it also counts how the atoms share the space.", "Our own script averages the atoms' charges, and gives any maximum of the density on a bond between two like atoms of a non-metal or metalloid to those atoms.", "Electrons between the atoms, as in an electride, count as an atom's unless the density has a maximum there.", "The values leave out spin–orbit coupling."], "caution": "The crystal's structure or ground state is in some doubt; see the notes after the results.", "values": {"mean_charges_e": {"Sc": 1.42, "Ir": -3.71, "Ge": -2.4}, "mean_basin_volumes_Å3": {"Sc": 12.8, "Ir": 39.8, "Ge": 34.1}}, "structure": {"cell": {"a": 7.301, "c": 4.003}, "sites": [["Sc", "3f", 0.4052, 0, 0], ["Sc", "3g", 0.749, 0, 0.5], ["Ir", "1a", 0, 0, 0], ["Ge", "2d", "1/3", "2/3", 0.5]], "relaxed_in": "r²SCAN", "starting_structure": "a calculated one from the Open Quantum Materials Database"}, "ground_state": {"method": "r²SCAN", "program": "our DFT code", "energy_above_hull_meV_per_atom": 53, "magnetic_order": "ferromagnetic"}, "notes_on_the_results": {"notes": ["The remaining notes are on the crystal's structure and ground state.", "DFT often gives a metal weak moments that the real one lacks, so this one's may not be real."]}, "run_times": {"this_property": ["Our DFT code, r²SCAN single point with Bader charges (9 atoms, 588 k-points, spin-polarised): 1.7 min on 4 vCPUs (AMD EPYC)."]}}